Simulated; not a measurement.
{"formula": "Zn2MoO4(SeO3)", "space_group": "P2_1", "property": "relaxed structure and ground state", "method": {"name": "r²SCAN0", "program": "dft", "in_general": "The crystal is relaxed with density functional theory in a plane-wave PAW code, using r²SCAN0, a hybrid of r²SCAN with a quarter of exact exchange, with spin. DFT starts from a learned potential's guess (PET-MAD or PET-OMat) where that lies near the starting structure, and from the starting structure too where the guess goes far. A few collinear magnetic orders are tried wherever a moment survives, and the relaxation keeps the starting symmetry unless such an order lowers it. All this is at 0 K, for perfectly ordered crystals, without zero-point energy, spin–orbit coupling, a Hubbard U or long-range dispersion forces. Here r²SCAN relaxes each crystal first and searches its magnetic orders. r²SCAN0 then relaxes it again on a coarser k-mesh, and its energy is corrected to the usual mesh by the change that r²SCAN shows between the two. In HSE06, where we tested it, that leaves an error of about 2 meV per atom in an insulator, and up to 20 in a metal. Where both functionals give a crystal no moments and a gap of over 0.15 eV, and r²SCAN shows that the coarser mesh displaces its structure, that is corrected in the same way."}, "values": {"volume_Å3_per_atom": 13.74, "density_g_per_cm3": 4.59, "formation_energy_eV_per_atom": -1.617, "band_gap_eV": 6.49, "least_direct_gap_eV": 6.49, "magnetic_order": "none"}, "structure": {"cell": {"a": 5.127, "b": 8.282, "c": 7.204, "beta": 98.76}, "sites": [["Zn", "2a", 0.0346, 0, 0.2722], ["Zn", "2a", 0.44, 0.1755, 0.9847], ["Mo", "2a", 0.4266, 0.6648, 0.4832], ["Se", "2a", 0.0386, 0.8777, 0.8864], ["O", "2a", 0.1655, 0.3416, 0.953], ["O", "2a", 0.2021, 0.7002, 0.8813], ["O", "2a", 0.2205, 0.516, 0.5517], ["O", "2a", 0.2534, 0.845, 0.4488], ["O", "2a", 0.2575, 0.9767, 0.047], ["O", "2a", 0.2978, 0.1862, 0.3389], ["O", "2a", 0.4787, 0.1092, 0.7313]], "relaxed_in": "r²SCAN0", "starting_structure": "a measured one from the Crystallography Open Database", "before_relaxation": {"space_group": "P2_1", "cell": {"a": 5.181, "b": 8.324, "c": 7.154, "beta": 98.41}, "sites": [["Zn", "2a", 0.0326, 0, 0.2727], ["Zn", "2a", 0.4387, 0.1808, 0.9939], ["Mo", "2a", 0.4259, 0.6681, 0.4849], ["Se", "2a", 0.0429, 0.8792, 0.8822], ["O", "2a", 0.1622, 0.3446, 0.9532], ["O", "2a", 0.2018, 0.6987, 0.8757], ["O", "2a", 0.2207, 0.5145, 0.5447], ["O", "2a", 0.2507, 0.8475, 0.4551], ["O", "2a", 0.2667, 0.9731, 0.0444], ["O", "2a", 0.304, 0.1872, 0.3297], ["O", "2a", 0.4735, 0.1173, 0.7305]]}}, "measured": ["Measured at 293 K: a = 5.181 Å, b = 8.324 Å, c = 7.154 Å and β = 98.41° (Nguyen et al., Inorganic Chemistry, 2011; COD 4325286). The relaxed volume is 0.9% smaller. In the measured cell, the relaxed fractional coordinates put every atom within 0.08 Å of its measured place."], "notes_on_the_results": {"notes": ["Relaxed Zn₂MoO₄(SeO₃): space group P2_1, 22 atoms in the primitive cell, 13.74 Å³ per atom, 4.59 g/cm³", "Neighbours: Zn1 has 6 O at 1.96 to 2.24 Å [ZnO₆ octahedron, uneven bonds, angles 68 to 106°]. Zn2 has 5 O (4 at 1.95 to 1.98 and 1 at 2.76 Å) [1 more O at 2.96 Å]. Mo has 4 O (2 at 1.74, 1 at 1.75 and 1 at 1.77 Å) [MoO₄ tetrahedron]. Se has 3 O at 1.70 Å [SeO₃ trigonal pyramid]. O1 and O2 have 1 Se at 1.70 Å and 2 Zn (1 at 1.95 to 1.96 and 1 at 2.21 to 2.24 Å). O3, O4 and O7 have 1 Mo at 1.74 to 1.75 Å and 1 Zn at 1.95 to 2.02 Å (Mo–O–Zn 136 to 149°). O5 has 1 Se at 1.70 Å and 2 Zn at 1.98 and 2.13 Å. O6 has 1 Mo at 1.77 Å and 2 Zn at 2.06 and 2.76 Å. The shortest Zn–Mo distance is 3.33 Å and Zn–Zn 3.47 Å.", "Formation energy: −1.617 eV per atom, from hcp Zn (space group P6_3/mmc), bcc Mo (space group Im-3m), trigonal Se (space group P3_121) and O₂ molecules.", "Magnetism: no moments.", "r²SCAN had relaxed the crystal to 13.91 Å³ per atom.", "Band gap (r²SCAN0): 6.49 eV, direct, at Γ. On this structure r²SCAN's gap is 4.35 eV, and direct."]}, "run_times": {"this_calculation": ["The learned potential PET-MAD, first guess at the structure, which DFT may not use (22 atoms): 18 s on 4 vCPUs (AMD EPYC).", "r²SCAN single point, 2 runs (22 atoms): 7 s (12 k-points) and 33 s (36 k-points, spin-polarised) on 4 vCPUs (AMD EPYC).", "r²SCAN single point, 2 runs (22 atoms): 12 s (126 k-points) and 67 s (144 k-points) on 16 vCPUs.", "r²SCAN relaxation (22 atoms, 36 k-points, 6 steps): 14 s on 16 vCPUs (AMD EPYC).", "r²SCAN0 relaxation (22 atoms, 12 k-points, 7 steps): 52 s on 16 vCPUs (AMD EPYC).", "r²SCAN single point with band energies (22 atoms, 36 k-points, bands at 95 k-points): 17 s on 16 vCPUs (AMD EPYC).", "r²SCAN single point with band energies, 2 runs (22 atoms, 36 k-points): 24 s (bands at 16 k-points) and 29 s (bands at 20 k-points) on 4 vCPUs (AMD EPYC).", "r²SCAN0 single point with band energies (22 atoms, 20 k-points, bands at 2 k-points): 30 s on 16 vCPUs (AMD EPYC).", "Together these used 59 vCPU-minutes."]}}